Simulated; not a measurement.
{"material": "amorphous Lu₀.₈Nb₀.₂O₁.₇ on Ge", "family": "amorphous insulators on silicon, germanium and other cubic channels", "design": {"channel": "Ge", "host": "Lu", "guest": "Nb", "share": 0.2, "nitrogen": 0}, "what": "one periodic stack of amorphous Lu₀.₈Nb₀.₂O₁.₇ and Ge(001), with two interfaces", "formula": "Lu35Nb9Ge88O91", "method": "A stack is periodic, with two abrupt interfaces on Ge(001), and has no native oxide, interlayer, hydrogen or fixed charge. The insulator has just enough extra anions to take the electrons of the faces' cut bonds. The insulator was melted and quenched between the faces by the learned potential PET-MAD, with every mass set to 25 u, under restraints that keep the channel whole, its back bonds free of anions, the anions apart and the film unpolarised. Then r²SCAN relaxed it for up to about eight steps at one k-point, with the channel's inner planes held, and lined up the two sides by the potentials at their atoms. The insulator's edges are medians over 6 cells of the glass alone, which PET-MAD quenched and r²SCAN relaxed. They are from PBE0 with 1/ε∞ of exact exchange, in one snapshot of PET-MAD's zero-point and 300 K vibrations. The channel's edges are HSE06's at r²SCAN's lattice, with the valence edge raised as spin–orbit coupling raises r²SCAN's. The code is our DFT code, but for the channel's lattice and spin–orbit shift and the glass's ε∞, which are VASP's.", "check_against_measurements": {"summary": "This method failed its check, against internal photoemission from one group on 12 channels and photoemission from seven groups on silicon. Between channels, a change in the insulator's conduction edge over the channel's valence edge was 0.68 eV off (root mean square), where 0.5 was allowed and predicting no change gives 0.70. A change of insulator was 0.69 eV off for electrons, against 0.64, and 0.87 for holes, against 0.92. Without silica, both were about twice as far off as predicting no change. Against internal photoemission, the conduction edges of insulators other than silica lay 0.5 eV too low on silicon, on average, and 0.5 eV too high on germanium. Barriers for holes were 0.7 eV too high on average, and Al₂O₃'s and HfO₂'s on silicon 0.9 to 2.3 eV too high. Nine of the alloy channels weren't compared, SiGe among them. The channel's gap, which the barrier for electrons subtracts, is unchecked, as are the density, the permittivity and the bonds.", "properties": {}}, "caveats": ["The potential feels no long-range field, and it sets where the ions near the interface end up, and so the interface's dipole. Melting eight pairs again in r²SCAN moved their mean barriers by up to 0.7 eV, and the standard errors leave that out.", "A stack has a gap if r²SCAN gives it over 0.3 eV at its one k-point. The others are averaged in, and the mean is unsound if they are the majority.", "By our own rule, a cell is partly crystallised if its cations' strongest Bragg peak is over half a perfect crystal's. Glassy ones have 0.15 to 0.4 of it, and some lie between.", "The hybrid's gaps of these glasses can miss those of real films by about 2 eV either way. Silica's is 9.9 eV against a measured 8.9 (Afanas'ev and Stesmans, 2000)."], "this_stack": {"electron_barrier_ev": 2.061, "hole_barrier_ev": 2.769, "r2scan_gap_at_one_k_point_ev": 1.006}, "mean_of_all_stacks": {"electron_barrier_ev": 2.109, "hole_barrier_ev": 2.72, "percent_with_a_gap": 80.0}, "partly_crystallised": false, "strongest_bragg_peak_of_the_cations": 0.237, "mean_atom_of_the_channel_faces": {"bonds_to_insulator_anions": 2.062, "bonds_to_insulator_cations": 0.0, "bonds_along_the_face": 0.0, "share_with_under_four_bonds": 0.062}, "largest_force_left_ev_angstrom": 1.099, "quench_ps": 13.8, "structure_from_learned_potential": {"lattice_angstrom": [[11.361, 0.0, 0.0], [0.0, 11.361, 0.0], [0.0, 0.0, 30.77]], "sites_fractional": [["Ge", 0.0681, 0.0152, 0.4611], ["Ge", 0.2453, 0.2462, 0.4497], ["Ge", 0.946, 0.465, 0.4615], ["Ge", 0.2441, 0.7379, 0.4703], ["Ge", 0.544, 0.0628, 0.4519], ["Ge", 0.8025, 0.2107, 0.4678], ["Ge", 0.4506, 0.4375, 0.4617], ["Ge", 0.7905, 0.7866, 0.4739], ["Ge", 0.1107, 0.3812, 0.4152], ["Ge", 0.3775, 0.1253, 0.408], ["Ge", 0.1438, 0.8605, 0.4147], ["Ge", 0.3727, 0.6156, 0.4222], ["Ge", 0.6132, 0.3576, 0.4156], ["Ge", 0.9062, 0.098, 0.4142], ["Ge", 0.6388, 0.8755, 0.4221], ["Ge", 0.8617, 0.6353, 0.4196], ["Ge", 0.9999, 0.2488, 0.3686], ["Ge", 0.2515, 0.9948, 0.3675], ["Ge", 0.9989, 0.747, 0.3713], ["Ge", 0.2465, 0.5024, 0.3711], ["Ge", 0.498, 0.2493, 0.364], ["Ge", 0.7527, 0.9961, 0.3703], ["Ge", 0.5004, 0.7515, 0.3745], ["Ge", 0.747, 0.5006, 0.3714], ["Ge", 0.125, 0.125, 0.3231], ["Ge", 0.375, 0.375, 0.3231], ["Ge", 0.125, 0.625, 0.3231], ["Ge", 0.375, 0.875, 0.3231], ["Ge", 0.625, 0.125, 0.3231], ["Ge", 0.875, 0.375, 0.3231], ["Ge", 0.625, 0.625, 0.3231], ["Ge", 0.875, 0.875, 0.3231], ["Ge", 0.0, 0.0, 0.2769], ["Ge", 0.25, 0.25, 0.2769], ["Ge", 0.0, 0.5, 0.2769], ["Ge", 0.25, 0.75, 0.2769], ["Ge", 0.5, 0.0, 0.2769], ["Ge", 0.75, 0.25, 0.2769], ["Ge", 0.5, 0.5, 0.2769], ["Ge", 0.75, 0.75, 0.2769], ["Ge", 0.125, 0.375, 0.2308], ["Ge", 0.375, 0.125, 0.2308], ["Ge", 0.125, 0.875, 0.2308], ["Ge", 0.375, 0.625, 0.2308], ["Ge", 0.625, 0.375, 0.2308], ["Ge", 0.875, 0.125, 0.2308], ["Ge", 0.625, 0.875, 0.2308], ["Ge", 0.875, 0.625, 0.2308], ["Ge", 0.0, 0.25, 0.1846], ["Ge", 0.25, 0.0, 0.1846], ["Ge", 0.0, 0.75, 0.1846], ["Ge", 0.25, 0.5, 0.1846], ["Ge", 0.5, 0.25, 0.1846], ["Ge", 0.75, 0.0, 0.1846], ["Ge", 0.5, 0.75, 0.1846], ["Ge", 0.75, 0.5, 0.1846], ["Ge", 0.125, 0.125, 0.1385], ["Ge", 0.375, 0.375, 0.1385], ["Ge", 0.125, 0.625, 0.1385], ["Ge", 0.375, 0.875, 0.1385], ["Ge", 0.625, 0.125, 0.1385], ["Ge", 0.875, 0.375, 0.1385], ["Ge", 0.625, 0.625, 0.1385], ["Ge", 0.875, 0.875, 0.1385], ["Ge", 0.0032, 0.9963, 0.0912], ["Ge", 0.2491, 0.2529, 0.0912], ["Ge", 0.998, 0.5011, 0.0905], ["Ge", 0.2511, 0.748, 0.0904], ["Ge", 0.4973, 0.0054, 0.0871], ["Ge", 0.7533, 0.2466, 0.0908], ["Ge", 0.4976, 0.5032, 0.0938], ["Ge", 0.7395, 0.758, 0.0916], ["Ge", 0.1231, 0.373, 0.0436], ["Ge", 0.3727, 0.1391, 0.0403], ["Ge", 0.1232, 0.8659, 0.0427], ["Ge", 0.3786, 0.6241, 0.0449], ["Ge", 0.6146, 0.3729, 0.0496], ["Ge", 0.8952, 0.1339, 0.0447], ["Ge", 0.6222, 0.88, 0.0381], ["Ge", 0.8619, 0.6272, 0.0488], ["Ge", 0.0504, 0.2236, 0.9893], ["Ge", 0.2395, 0.0077, 0.9997], ["Ge", 0.9656, 0.7587, 0.9985], ["Ge", 0.2621, 0.4886, 0.9984], ["Ge", 0.4828, 0.2922, 0.9939], ["Ge", 0.7802, 0.9975, 0.9992], ["Ge", 0.5166, 0.7229, 0.9919], ["Ge", 0.7256, 0.5069, 0.0039], ["O", 0.4601, 0.8647, 0.8699], ["O", 0.2777, 0.0789, 0.5668], ["O", 0.6881, 0.7929, 0.9104], ["O", 0.5791, 0.2659, 0.9517], ["Lu", 0.095, 0.3504, 0.6437], ["Lu", 0.0922, 0.6509, 0.9026], ["Lu", 0.7536, 0.2625, 0.9292], ["Lu", 0.0189, 0.8961, 0.7303], ["O", 0.057, 0.6348, 0.8322], ["O", 0.1821, 0.6689, 0.6034], ["O", 0.9583, 0.7619, 0.5732], ["Lu", 0.689, 0.6252, 0.7699], ["Nb", 0.9004, 0.842, 0.6193], ["O", 0.8093, 0.1847, 0.5246], ["O", 0.7277, 0.2689, 0.6036], ["O", 0.1512, 0.1451, 0.4787], ["Lu", 0.8644, 0.3764, 0.5731], ["Lu", 0.6165, 0.1722, 0.5578], ["O", 0.7125, 0.501, 0.5763], ["O", 0.2201, 0.5597, 0.9499], ["O", 0.4516, 0.115, 0.855], ["O", 0.4112, 0.402, 0.8656], ["O", 0.325, 0.6952, 0.6844], ["O", 0.0254, 0.3997, 0.7714], ["O", 0.9458, 0.2458, 0.9459], ["Lu", 0.1102, 0.04, 0.8331], ["O", 0.391, 0.4142, 0.9727], ["O", 0.1502, 0.2775, 0.7091], ["O", 0.9768, 0.2293, 0.6], ["O", 0.7223, 0.0263, 0.8497], ["Lu", 0.8341, 0.9351, 0.9029], ["O", 0.6434, 0.2098, 0.4525], ["O", 0.3329, 0.9486, 0.9585], ["O", 0.2958, 0.327, 0.7655], ["O", 0.5373, 0.5966, 0.8735], ["O", 0.7184, 0.37, 0.6976], ["O", 0.1973, 0.3981, 0.5822], ["O", 0.3452, 0.3314, 0.4846], ["O", 0.2748, 0.0963, 0.7871], ["Nb", 0.6361, 0.6938, 0.6701], ["O", 0.2575, 0.2046, 0.642], ["O", 0.1463, 0.6705, 0.5078], ["Lu", 0.855, 0.1614, 0.8308], ["O", 0.8357, 0.9998, 0.6049], ["O", 0.9123, 0.3069, 0.866], ["O", 0.6455, 0.1418, 0.6748], ["O", 0.3523, 0.8157, 0.7767], ["Lu", 0.3719, 0.6947, 0.6168], ["O", 0.2499, 0.9421, 0.8666], ["O", 0.8518, 0.8669, 0.7626], ["O", 0.9564, 0.0482, 0.8729], ["O", 0.7557, 0.6134, 0.7023], ["Lu", 0.7935, 0.6282, 0.9188], ["O", 0.7681, 0.4, 0.7796], ["O", 0.8191, 0.3645, 0.4587], ["O", 0.9029, 0.7634, 0.882], ["Lu", 0.426, 0.8293, 0.7153], ["O", 0.6383, 0.6225, 0.9752], ["O", 0.0647, 0.4633, 0.8853], ["O", 0.1512, 0.8137, 0.9322], ["O", 0.554, 0.02, 0.5862], ["O", 0.0788, 0.8747, 0.8011], ["Lu", 0.7301, 0.9906, 0.7419], ["O", 0.1164, 0.0836, 0.9766], ["O", 0.5333, 0.4619, 0.5098], ["O", 0.4952, 0.6696, 0.5639], ["Nb", 0.6128, 0.5823, 0.5403], ["Lu", 0.2251, 0.0189, 0.6356], ["Lu", 0.2973, 0.1653, 0.7197], ["O", 0.765, 0.5312, 0.8609], ["Lu", 0.0091, 0.1694, 0.7258], ["O", 0.5638, 0.4801, 0.7742], ["O", 0.9274, 0.2929, 0.6842], ["O", 0.6563, 0.7619, 0.8163], ["Lu", 0.5935, 0.4236, 0.8446], ["O", 0.7538, 0.7622, 0.6302], ["O", 0.5432, 0.6797, 0.726], ["Lu", 0.0985, 0.5404, 0.5616], ["Nb", 0.174, 0.4278, 0.7413], ["O", 0.298, 0.8471, 0.5069], ["O", 0.3858, 0.0063, 0.6845], ["O", 0.5461, 0.5558, 0.6523], ["O", 0.0636, 0.9568, 0.6032], ["O", 0.9613, 0.6535, 0.9555], ["O", 0.6924, 0.6757, 0.5011], ["O", 0.5266, 0.2696, 0.7992], ["Lu", 0.9255, 0.7631, 0.8135], ["Lu", 0.1425, 0.827, 0.5586], ["O", 0.9654, 0.4579, 0.5181], ["O", 0.7784, 0.4486, 0.9537], ["Lu", 0.3133, 0.2566, 0.5799], ["Lu", 0.138, 0.6538, 0.6758], ["Lu", 0.8812, 0.4626, 0.7214], ["O", 0.5101, 0.7963, 0.6448], ["O", 0.4976, 0.3387, 0.7089], ["Lu", 0.201, 0.7147, 0.7956], ["O", 0.1558, 0.3022, 0.9497], ["Lu", 0.8219, 0.1635, 0.6511], ["Lu", 0.9633, 0.0767, 0.5629], ["O", 0.7559, 0.0676, 0.9482], ["O", 0.3058, 0.8657, 0.5996], ["Nb", 0.0638, 0.3055, 0.8987], ["O", 0.8728, 0.6061, 0.7784], ["O", 0.7164, 0.1729, 0.7731], ["O", 0.6327, 0.8776, 0.7019], ["O", 0.0501, 0.4997, 0.6963], ["Lu", 0.3821, 0.9622, 0.8151], ["O", 0.9927, 0.7978, 0.6664], ["O", 0.26, 0.4688, 0.6859], ["O", 0.1389, 0.0391, 0.7031], ["Lu", 0.3768, 0.5436, 0.9086], ["Lu", 0.5889, 0.3483, 0.6453], ["Nb", 0.2989, 0.8406, 0.9113], ["O", 0.9866, 0.1144, 0.7882], ["Lu", 0.4217, 0.5238, 0.7198], ["Lu", 0.3369, 0.261, 0.8285], ["O", 0.2772, 0.6859, 0.8761], ["Lu", 0.5543, 0.9925, 0.6528], ["O", 0.1127, 0.7363, 0.7355], ["O", 0.8729, 0.8771, 0.9745], ["O", 0.1621, 0.2264, 0.8588], ["Nb", 0.6383, 0.3244, 0.7492], ["Nb", 0.5943, 0.1232, 0.8275], ["O", 0.4375, 0.7254, 0.9409], ["O", 0.6814, 0.2542, 0.863], ["Lu", 0.4034, 0.958, 0.5491], ["O", 0.2671, 0.553, 0.7659], ["O", 0.5071, 0.0767, 0.5066], ["O", 0.9797, 0.4775, 0.6091], ["O", 0.5514, 0.0098, 0.784], ["O", 0.0342, 0.9615, 0.5131], ["O", 0.8822, 0.0419, 0.7013], ["Lu", 0.9294, 0.4796, 0.8275], ["O", 0.4939, 0.2828, 0.5892], ["Nb", 0.5772, 0.7559, 0.8685]]}, "structure_after_r2scan": {"lattice_angstrom": [[11.361, 0.0, 0.0], [0.0, 11.361, 0.0], [0.0, 0.0, 30.77]], "sites_fractional": [["Ge", 0.061, 0.0094, 0.4605], ["Ge", 0.2365, 0.2453, 0.4496], ["Ge", 0.9476, 0.4701, 0.4596], ["Ge", 0.2459, 0.7392, 0.4684], ["Ge", 0.5442, 0.0691, 0.4504], ["Ge", 0.793, 0.2259, 0.4669], ["Ge", 0.4498, 0.429, 0.4616], ["Ge", 0.7761, 0.7775, 0.4794], ["Ge", 0.1084, 0.3827, 0.4141], ["Ge", 0.3689, 0.121, 0.4088], ["Ge", 0.1365, 0.8558, 0.4138], ["Ge", 0.3766, 0.615, 0.4232], ["Ge", 0.5992, 0.3569, 0.4107], ["Ge", 0.9, 0.1008, 0.4167], ["Ge", 0.6376, 0.8778, 0.4229], ["Ge", 0.8549, 0.6377, 0.4208], ["Ge", 0.9975, 0.2468, 0.3687], ["Ge", 0.2463, 0.9897, 0.3668], ["Ge", 0.9923, 0.743, 0.3704], ["Ge", 0.2483, 0.5028, 0.3711], ["Ge", 0.4877, 0.2404, 0.362], ["Ge", 0.7518, 0.996, 0.3706], ["Ge", 0.5021, 0.7534, 0.3741], ["Ge", 0.7447, 0.4978, 0.3717], ["Ge", 0.125, 0.125, 0.3231], ["Ge", 0.375, 0.375, 0.3231], ["Ge", 0.125, 0.625, 0.3231], ["Ge", 0.375, 0.875, 0.3231], ["Ge", 0.625, 0.125, 0.3231], ["Ge", 0.875, 0.375, 0.3231], ["Ge", 0.625, 0.625, 0.3231], ["Ge", 0.875, 0.875, 0.3231], ["Ge", 0.0, 0.0, 0.2769], ["Ge", 0.25, 0.25, 0.2769], ["Ge", 0.0, 0.5, 0.2769], ["Ge", 0.25, 0.75, 0.2769], ["Ge", 0.5, 0.0, 0.2769], ["Ge", 0.75, 0.25, 0.2769], ["Ge", 0.5, 0.5, 0.2769], ["Ge", 0.75, 0.75, 0.2769], ["Ge", 0.125, 0.375, 0.2308], ["Ge", 0.375, 0.125, 0.2308], ["Ge", 0.125, 0.875, 0.2308], ["Ge", 0.375, 0.625, 0.2308], ["Ge", 0.625, 0.375, 0.2308], ["Ge", 0.875, 0.125, 0.2308], ["Ge", 0.625, 0.875, 0.2308], ["Ge", 0.875, 0.625, 0.2308], ["Ge", 0.0, 0.25, 0.1846], ["Ge", 0.25, 0.0, 0.1846], ["Ge", 0.0, 0.75, 0.1846], ["Ge", 0.25, 0.5, 0.1846], ["Ge", 0.5, 0.25, 0.1846], ["Ge", 0.75, 0.0, 0.1846], ["Ge", 0.5, 0.75, 0.1846], ["Ge", 0.75, 0.5, 0.1846], ["Ge", 0.125, 0.125, 0.1385], ["Ge", 0.375, 0.375, 0.1385], ["Ge", 0.125, 0.625, 0.1385], ["Ge", 0.375, 0.875, 0.1385], ["Ge", 0.625, 0.125, 0.1385], ["Ge", 0.875, 0.375, 0.1385], ["Ge", 0.625, 0.625, 0.1385], ["Ge", 0.875, 0.875, 0.1385], ["Ge", 0.0029, 0.9962, 0.092], ["Ge", 0.2504, 0.2526, 0.0923], ["Ge", 0.9981, 0.5023, 0.092], ["Ge", 0.2504, 0.7483, 0.0916], ["Ge", 0.4978, 0.0057, 0.0884], ["Ge", 0.7539, 0.2463, 0.0922], ["Ge", 0.4972, 0.5037, 0.095], ["Ge", 0.7397, 0.7586, 0.0923], ["Ge", 0.124, 0.3747, 0.046], ["Ge", 0.3759, 0.1404, 0.0416], ["Ge", 0.1238, 0.8664, 0.0438], ["Ge", 0.3791, 0.6254, 0.0464], ["Ge", 0.6173, 0.3742, 0.052], ["Ge", 0.8958, 0.1366, 0.0464], ["Ge", 0.6234, 0.8839, 0.039], ["Ge", 0.8654, 0.63, 0.05], ["Ge", 0.0512, 0.2278, 0.9928], ["Ge", 0.2387, 0.0112, 0.0033], ["Ge", 0.9652, 0.764, 0.9997], ["Ge", 0.2668, 0.4858, 0.002], ["Ge", 0.4892, 0.2932, 0.9961], ["Ge", 0.7825, 0.0014, 0.0018], ["Ge", 0.5171, 0.7266, 0.9955], ["Ge", 0.7271, 0.5105, 0.0081], ["O", 0.4504, 0.8755, 0.8756], ["O", 0.2387, 0.0964, 0.5636], ["O", 0.679, 0.8073, 0.9181], ["O", 0.5844, 0.2682, 0.954], ["Lu", 0.065, 0.3488, 0.6444], ["Lu", 0.099, 0.6443, 0.9081], ["Lu", 0.7599, 0.2701, 0.9305], ["Lu", 0.0104, 0.879, 0.7313], ["O", 0.0506, 0.6412, 0.8393], ["O", 0.1908, 0.663, 0.6017], ["O", 0.9685, 0.7489, 0.5726], ["Lu", 0.6927, 0.6961, 0.7641], ["Nb", 0.9119, 0.8387, 0.6164], ["O", 0.7714, 0.2297, 0.5233], ["O", 0.7186, 0.267, 0.6095], ["O", 0.1424, 0.1413, 0.4781], ["Lu", 0.8552, 0.3704, 0.5698], ["Lu", 0.5954, 0.2135, 0.5591], ["O", 0.7, 0.4899, 0.5791], ["O", 0.2231, 0.5572, 0.9542], ["O", 0.4513, 0.1257, 0.8552], ["O", 0.4182, 0.4115, 0.8648], ["O", 0.2885, 0.776, 0.6756], ["O", 0.0391, 0.4357, 0.7743], ["O", 0.949, 0.2503, 0.9493], ["Lu", 0.1073, 0.0456, 0.8319], ["O", 0.3945, 0.4129, 0.9758], ["O", 0.1529, 0.285, 0.711], ["O", 0.967, 0.2303, 0.5963], ["O", 0.7214, 0.0386, 0.8518], ["Lu", 0.8287, 0.9495, 0.9034], ["O", 0.6427, 0.2145, 0.4435], ["O", 0.3277, 0.9545, 0.9605], ["O", 0.3148, 0.3339, 0.7613], ["O", 0.5537, 0.5946, 0.888], ["O", 0.7383, 0.3874, 0.702], ["O", 0.1919, 0.3883, 0.5907], ["O", 0.338, 0.3308, 0.4836], ["O", 0.2745, 0.1017, 0.7901], ["Nb", 0.6415, 0.7055, 0.668], ["O", 0.2653, 0.1707, 0.6504], ["O", 0.1575, 0.664, 0.5075], ["Lu", 0.8533, 0.1785, 0.8298], ["O", 0.8626, 0.998, 0.5993], ["O", 0.9189, 0.3102, 0.8711], ["O", 0.6706, 0.0914, 0.6803], ["O", 0.3452, 0.8162, 0.7806], ["Lu", 0.3776, 0.7038, 0.6173], ["O", 0.239, 0.9421, 0.868], ["O", 0.832, 0.8497, 0.7644], ["O", 0.9546, 0.0573, 0.8722], ["O", 0.7609, 0.6292, 0.7007], ["Lu", 0.7874, 0.6371, 0.9226], ["O", 0.8069, 0.3743, 0.7851], ["O", 0.8206, 0.3737, 0.4517], ["O", 0.8858, 0.7763, 0.8854], ["Lu", 0.423, 0.8251, 0.7194], ["O", 0.6397, 0.6281, 0.9812], ["O", 0.0834, 0.4589, 0.8876], ["O", 0.15, 0.8104, 0.9372], ["O", 0.5021, 0.0724, 0.5898], ["O", 0.0687, 0.8768, 0.8007], ["Lu", 0.7258, 0.9956, 0.7384], ["O", 0.1109, 0.0839, 0.9832], ["O", 0.5418, 0.4294, 0.5093], ["O", 0.4691, 0.6422, 0.559], ["Nb", 0.598, 0.563, 0.5407], ["Lu", 0.2352, 0.9823, 0.6466], ["Lu", 0.3003, 0.162, 0.7225], ["O", 0.7781, 0.5244, 0.8695], ["Lu", 0.0164, 0.1568, 0.7242], ["O", 0.6056, 0.4907, 0.7793], ["O", 0.9267, 0.2688, 0.682], ["O", 0.6376, 0.7604, 0.8265], ["Lu", 0.6092, 0.4377, 0.8482], ["O", 0.7572, 0.7777, 0.6287], ["O", 0.5227, 0.6602, 0.7229], ["Lu", 0.1017, 0.531, 0.5622], ["Nb", 0.1783, 0.4387, 0.7407], ["O", 0.2936, 0.8577, 0.5025], ["O", 0.3991, 0.0062, 0.6922], ["O", 0.5562, 0.5802, 0.6428], ["O", 0.0804, 0.9384, 0.6065], ["O", 0.9591, 0.6576, 0.9571], ["O", 0.6765, 0.6607, 0.5024], ["O", 0.5356, 0.2813, 0.7991], ["Lu", 0.9214, 0.7662, 0.8195], ["Lu", 0.153, 0.8138, 0.5567], ["O", 0.9683, 0.4517, 0.5163], ["O", 0.7785, 0.4527, 0.9584], ["Lu", 0.3118, 0.2521, 0.5934], ["Lu", 0.1391, 0.6577, 0.675], ["Lu", 0.8866, 0.4904, 0.7289], ["O", 0.5161, 0.8113, 0.6436], ["O", 0.5236, 0.3518, 0.7102], ["Lu", 0.1964, 0.7094, 0.7993], ["O", 0.1606, 0.2972, 0.9536], ["Lu", 0.8266, 0.1446, 0.647], ["Lu", 0.0164, 0.0738, 0.5654], ["O", 0.7581, 0.0754, 0.9518], ["O", 0.3188, 0.8716, 0.5918], ["Nb", 0.0724, 0.3026, 0.9015], ["O", 0.8535, 0.6101, 0.7845], ["O", 0.7164, 0.1704, 0.7733], ["O", 0.6313, 0.8455, 0.7126], ["O", 0.0517, 0.493, 0.6931], ["Lu", 0.3818, 0.9656, 0.8182], ["O", 0.9921, 0.7894, 0.6665], ["O", 0.2768, 0.5176, 0.6961], ["O", 0.1433, 0.0201, 0.7085], ["Lu", 0.3806, 0.5404, 0.9115], ["Lu", 0.6054, 0.3926, 0.6458], ["Nb", 0.2924, 0.8466, 0.9138], ["O", 0.9918, 0.1376, 0.7889], ["Lu", 0.4331, 0.4988, 0.7413], ["Lu", 0.3421, 0.2708, 0.8279], ["O", 0.281, 0.6864, 0.8805], ["Lu", 0.5424, 0.9965, 0.6493], ["O", 0.1003, 0.7105, 0.7398], ["O", 0.8745, 0.8832, 0.9773], ["O", 0.172, 0.2254, 0.8617], ["Nb", 0.6639, 0.3342, 0.7534], ["Nb", 0.5952, 0.1312, 0.8271], ["O", 0.4396, 0.7327, 0.9444], ["O", 0.6842, 0.2636, 0.8648], ["Lu", 0.3777, 0.992, 0.5433], ["O", 0.2705, 0.5421, 0.7803], ["O", 0.5163, 0.0925, 0.5059], ["O", 0.9703, 0.4766, 0.6062], ["O", 0.5494, 0.0113, 0.7863], ["O", 0.0338, 0.9513, 0.5126], ["O", 0.8926, 0.0237, 0.7026], ["Lu", 0.9327, 0.4802, 0.8324], ["O", 0.4855, 0.3245, 0.5969], ["Nb", 0.5659, 0.7605, 0.8798]]}, "definitions": "The barrier for holes is the channel's valence edge less the insulator's, and that for electrons is the insulator's conduction edge less the channel's. By our own rule, the glass's valence edge passes over one filled level for every 20 anions, which in oxides usually puts it 0.2 to 0.7 eV under the highest, and with nitrogen can put it further. Its conduction edge passes over up to as many empty levels that are spread over fewer than ten atoms.", "run_times": ["r²SCAN and HSE06 on the channel's crystal in our DFT code (8 atoms): 44 s on 16 vCPUs (Intel Xeon).", "melt, quench and vibrations of the glass with PET-MAD, 6 runs (97 atoms): 1,329 to 2,010 s each on 4 vCPUs (AMD EPYC).", "r²SCAN relaxation of the glass in our DFT code, 6 runs (97 atoms): 273 to 739 s each on 16 vCPUs (AMD EPYC, Intel Xeon).", "levels of the glass in our DFT code, once with HSE06 and twice with dielectric-dependent PBE0, 6 runs (97 atoms): 426 to 584 s each on 16 vCPUs (AMD EPYC).", "melt and quench of the insulator on the channel with PET-MAD, 10 runs (223 atoms): 805 to 1,343 s each on 16 vCPUs (AMD EPYC).", "r²SCAN relaxation of the stack in our DFT code, 10 runs (223 atoms): 290 to 1,393 s each on 16 vCPUs (AMD EPYC, Intel Xeon)."]}